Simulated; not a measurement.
{"formula": "LaF3", "space_group": "P6_3cm", "property": "Seebeck coefficient against doping and temperature", "of": {"carriers": "holes"}, "method": {"name": "Boltzmann equation at a constant relaxation time, on r²SCAN's bands with spin–orbit coupling", "program": "The DFT code and BoltzTraP2 26.3.1", "known_error": "In our only tests with gaps over 1 eV in r²SCAN, on three oxides and TiCoSb, whose gaps reach 2.2 eV, it fell short of all 14 measured coefficients, typically by a third."}, "notes": ["BoltzTraP2 interpolated the bands from 38 k-points that symmetry leaves distinct, and misses further points near the edges by about 1 meV.", "Each mass is that of one parabolic band with as many holes and the same conductivity or Seebeck coefficient.", "The values without an axis are for grains of all orientations side by side.", "While one sign of carrier conducts, the coefficient depends on how the relaxation time changes with energy, and not on its length. The second set of values has scattering in proportion to the density of states, which in doped crystals missed measurements by more, nearly always falling short, and sometimes had the wrong sign.", "Doping only moves the Fermi level in the static crystal's bands, which is crude at 10²¹ per cm³. Phonon drag and polarons are left out, and whether the crystal can be so doped or so heated isn't calculated.", "The remaining notes are on the crystal's structure and ground state.", "The gap of a halide in r²SCAN is typically 25 to 35% too narrow, by our tests."], "caution": "Some of these results are doubtful; see the notes after them.", "values": {"net_doping_per_cm3": [1e+18, 1e+19, 1e+20, 1e+21], "seebeck_coefficient_microvolt_per_K": {"300 K": [633, 435, 245, 104], "600 K": [760, 562, 366, 187], "900 K": [824, 626, 429, 236]}, "seebeck_coefficient_with_scattering_by_density_of_states_microvolt_per_K": {"300 K": [553, 356, 167, 15], "600 K": [668, 469, 273, 90], "900 K": [739, 541, 343, 151]}, "seebeck_coefficient_by_axis_microvolt_per_K": {"a": {"300 K": [608, 411, 218, 60], "600 K": [732, 534, 338, 165], "900 K": [822, 624, 427, 242]}, "c": {"300 K": [639, 442, 252, 112], "600 K": [766, 568, 372, 191], "900 K": [825, 627, 429, 236]}}, "conductivity_over_relaxation_time_1e18_per_ohm_m_s": {"300 K": [0.012, 0.12, 1.1, 7.5], "600 K": [0.0063, 0.063, 0.61, 5.1], "900 K": [0.0038, 0.038, 0.37, 3.4]}, "conductivity_over_relaxation_time_by_axis_1e18_per_ohm_m_s": {"a": {"300 K": [0.0037, 0.037, 0.34, 1.7], "600 K": [0.0016, 0.015, 0.15, 1.1], "900 K": [0.00086, 0.0086, 0.085, 0.74]}, "c": {"300 K": [0.027, 0.27, 2.6, 19], "600 K": [0.016, 0.16, 1.5, 13], "900 K": [0.0096, 0.096, 0.95, 8.6]}}, "fermi_level_below_the_valence_band_top_eV": {"300 K": [-0.13, -0.07, 0.0, 0.09], "600 K": [-0.34, -0.22, -0.1, 0.03], "900 K": [-0.58, -0.4, -0.22, -0.04]}, "conductivity_mass_in_electron_masses": {"300 K": [2.4, 2.4, 2.6, 3.7], "600 K": [4.5, 4.5, 4.6, 5.6], "900 K": [7.5, 7.5, 7.6, 8.4]}, "seebeck_mass_in_electron_masses": {"300 K": [2.9, 3.0, 3.0, 3.8], "600 K": [4.0, 4.0, 4.0, 4.3], "900 K": [4.3, 4.3, 4.3, 4.4]}, "highest_power_factor_over_relaxation_time_1e10_W_per_m_K2_s": {"300 K": 8.4, "600 K": 18, "900 K": 19}, "doping_at_that_power_factor_per_cm3": {"300 K": 5e+20, "600 K": 1e+21, "900 K": 1e+21}, "seebeck_coefficient_at_that_power_factor_microvolt_per_K": {"300 K": 139, "600 K": 187, "900 K": 236}, "gap_of_these_bands_eV": 6.95}, "structure": {"cell": {"a": 7.179, "c": 7.348}, "sites": [["La", "6c", 0.3267, 0, 0], ["F", "2a", 0, 0, 0.0716], ["F", "4b", "1/3", "2/3", 0.4537], ["F", "6c", 0.2802, 0, 0.3312], ["F", "6c", 0.3755, 0, 0.6686]], "relaxed_in": "r²SCAN", "starting_structure": "a calculated one from the Materials Project"}, "ground_state": {"method": "r²SCAN", "program": "dft", "energy_above_hull_meV_per_atom": 0, "magnetic_order": "none"}, "notes_on_the_results": {"notes": ["The bands have a gap of 6.95 eV, against a gap of 7.05 eV without spin–orbit coupling. r²SCAN puts empty f bands too low and filled ones too high, so these results would be unreliable if the narrow f bands of La lay near a band edge, which this calculation doesn't tell.", "Within 0.3 eV of their top, the valence bands have maxima at Γ (one valley), at Γ (one valley, shared by 2 bands, 0.14 eV lower), at Γ (one valley, 0.20 eV lower), at A (one valley, 0.29 eV lower) and further off at other points. Valleys with a barrier of under 15 meV between them count as one.", "The highest power factor is sought among the dopings of 10¹⁷ to 10²¹ per cm³ that give the coefficient the carriers' own sign, and leave the Fermi level within 0.5 eV of the gap. At 600 and 900 K it is still rising at one of those limits."]}, "run_times": {"this_property": ["r²SCAN+SOC single point with band energies, 2 runs (24 atoms, 48 k-points): 38 s (bands at 18 k-points) and 1.9 min (bands at 52 k-points) on 16 vCPUs (Intel Xeon).", "BoltzTraP2, band interpolation and Boltzmann transport (24 atoms, 102 bands, 38 irreducible k-points): 19 s on 4 vCPUs (AMD EPYC).", "BoltzTraP2, band interpolation and search for valleys (24 atoms, 102 bands, 38 irreducible k-points): 5 s on 4 vCPUs (AMD EPYC).", "Together these used 42 vCPU-minutes."]}}